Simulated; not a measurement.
{"formula": "SrPd4Ge", "space_group": "C2/m", "property": "Bader charges", "method": {"name": "r²SCAN, with Bader's analysis of the density", "program": "our DFT code", "known_error": "In our tests on over 100 crystals, our DFT code's and VASP's mean charges of an element differed by 0.01 e in the median, and by about 0.3 e at most, in perchlorates, where our DFT code's match a calculation with all the electrons."}, "notes": ["A Bader charge is not an oxidation state: in a salt it's usually smaller, and in an alloy it also counts how the atoms share the space.", "Our own script averages the atoms' charges, and gives any maximum of the density on a bond between two like atoms of a non-metal or metalloid to those atoms.", "Electrons between the atoms, as in an electride, count as an atom's unless the density has a maximum there."], "values": {"mean_charges_e": {"Sr": 1.42, "Pd": -0.43, "Ge": 0.31}, "mean_basin_volumes_Å3": {"Sr": 18.3, "Pd": 20.0, "Ge": 15.9}}, "structure": {"cell": {"a": 10.271, "b": 6.977, "c": 6.753, "beta": 109.49}, "sites": [["Sr", "4i", 0.1694, 0, 0.7789], ["Pd", "4g", 0, 0.2914, 0], ["Pd", "4i", 0.1773, 0, 0.2361], ["Pd", "8j", 0.1167, 0.3036, 0.4369], ["Ge", "4i", 0.4135, 0, 0.2388]], "relaxed_in": "r²SCAN", "starting_structure": "a calculated one from the Alexandria database"}, "ground_state": {"method": "r²SCAN", "program": "our DFT code", "energy_above_hull_meV_per_atom": 84, "magnetic_order": "none"}, "run_times": {"this_property": ["Our DFT code, r²SCAN single point with Bader charges (12 atoms, 432 k-points): 11 s on 16 vCPUs (AMD EPYC)."]}}